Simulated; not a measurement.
{"material": "amorphous Sn₅₀Al₃₁In₁₉ oxide", "family": "amorphous oxide semiconductors", "design": {"base": "Sn", "second": "Al", "second_percent": 31, "third": "In", "third_percent": 19, "fourth": null, "fourth_percent": 0}, "nominal_atomic_percent": {"Al": 11.27, "In": 6.91, "O": 63.64, "Sn": 18.18}, "method": "One cell of this glass, which learned potentials quenched from the melt and DFT then relaxed. One cell's values scatter about the glass's. Springs kept the hot anions from pairing. So fast a quench leaves more disorder than a real glass has, and the composition may really crystallise or unmix. VASP then calculated the cells in r²SCAN+rVV10 at one k-point, without spin. A cell counts as relaxed if no force is over 0.15 eV/Å. A learned potential proposes how the ions follow a strain or a field, and directions in which it slides are pinned. That can leave one cell's modulus a fifth too high. The moduli are Voigt's averages, an upper bound. Neighbours are counted within 1.32 times the cation's usual distance to its three nearest anions, and their means are over the cations. The mean bond length averages each kind of bond's median. The formation energy is from the elements' crystals and molecules, whose runs had their own cutoff and k-meshes, with no correction. The electrons' responses are plain r²SCAN's. The spectrum is of independent electrons on a finer mesh, with the empty bands raised by HSE06's shift. Tauc's line is fitted where α is 30,000 to 200,000 per cm, and no gap is given where it ends well below the cells' lowest transitions. The index is at 633 nm, from ε∞ in a finite field, with that spectrum's dispersion.", "check_against_measurements": {"summary": "Against measurements on dense films and bulk glasses of oxides and oxynitrides, this method's mean error, and its root-mean-square error in a change, were: density 1% low and 5% (45 cases); Young's modulus 18% low and 21% (29 cases); index 1% high and 3% (34 cases); dielectric constant κ 3% low and 37% (76 cases); Tauc gap 13% low and 23% (31 cases, and 1 with no value). Over amorphous materials of all sorts, they were 1% high and 2% for 50 bond lengths, and 1% high and 13% for 53 coordination numbers. No formation energy or thermal conductivity was compared.", "properties": {"density": {"bar": "met", "least_change_taken_as_resolved": "12%"}, "Young's modulus": {"bar": "missed, with an error in a change of 21% (23% among films), against a bar of 11% and 64% for predicting no change", "least_change_taken_as_resolved": "26%"}, "refractive index": {"bar": "missed, with an error in a change of 4.1% among films, against a bar of 3.5% and 19% for predicting no change", "least_change_taken_as_resolved": "7%"}, "dielectric constant κ": {"bar": "missed, with an error in a change of 37% (45% among films), against a bar of 15% and 90% for predicting no change", "least_change_taken_as_resolved": "57%"}, "mean bond length": {"bar": "missed, with an error in a change of 2.7% among films, against a bar of 2% and 22% for predicting no change", "least_change_taken_as_resolved": "4%"}, "mean coordination number": {"bar": "missed, with an error in a change of 13% (15% among films), against a bar of 10% and 69% for predicting no change", "least_change_taken_as_resolved": "17%"}}}, "atoms_in_the_cell": {"Al": 11, "In": 7, "O": 63, "Sn": 18}, "density_g_per_cm3": 5.824, "youngs_modulus_gpa": 155.389, "mean_coordination": 5.639, "mean_bond_length_angstrom": 2.033, "formation_energy_ev_per_atom": -2.176, "static_dielectric_constant": 12.1, "refractive_index": 1.955, "bulk_modulus_gpa": 129.953, "shear_modulus_gpa": 59.732, "electronic_dielectric_constant": 3.685, "hse06_gap_between_levels_at_gamma_ev": 2.934, "failures": [], "structure_from_the_learned_potential": {"cubic_cell_side_angstrom": 10.658, "positions_angstrom": {"Al": [[10.315, 5.218, 9.929], [8.771, 2.984, 10.221], [1.251, 3.636, 7.229], [3.554, 3.149, 4.026], [8.773, 8.48, 2.78], [3.207, 10.343, 4.024], [3.908, 8.343, 1.673], [8.018, 7.108, 6.677], [1.909, 9.99, 10.576], [6.299, 2.098, 10.619], [0.785, 2.213, 10.257]], "In": [[2.9, 8.768, 7.287], [7.968, 3.264, 2.942], [6.322, 8.195, 9.641], [5.776, 9.81, 6.153], [9.912, 0.191, 1.275], [10.198, 5.659, 4.175], [3.687, 4.113, 9.533]], "O": [[4.324, 9.658, 2.801], [2.986, 3.852, 7.59], [10.597, 9.065, 2.393], [3.822, 9.817, 5.623], [2.381, 10.456, 8.707], [1.299, 7.853, 8.387], [3.55, 10.653, 0.307], [5.378, 8.768, 0.744], [9.938, 10.381, 7.992], [7.099, 6.82, 8.115], [1.192, 0.852, 0.687], [7.477, 0.529, 6.736], [9.476, 1.251, 3.088], [8.245, 6.008, 5.255], [5.836, 3.954, 10.57], [8.609, 4.637, 9.494], [8.15, 9.803, 1.661], [6.455, 6.389, 0.033], [3.077, 4.735, 4.806], [1.428, 0.278, 3.9], [0.873, 2.267, 8.45], [6.692, 5.045, 2.914], [9.882, 3.752, 3.562], [8.128, 9.13, 9.199], [5.696, 1.283, 1.532], [0.465, 4.735, 5.995], [4.858, 9.094, 8.247], [2.334, 8.412, 0.843], [1.573, 2.281, 5.949], [6.331, 4.126, 7.213], [10.389, 3.527, 0.044], [4.725, 5.605, 8.444], [4.126, 3.714, 2.309], [9.528, 6.856, 2.514], [7.78, 2.671, 0.997], [2.427, 8.562, 3.816], [9.62, 7.349, 7.3], [7.55, 2.399, 4.811], [4.999, 1.025, 7.237], [3.692, 1.395, 3.46], [0.5, 7.246, 5.099], [1.839, 3.115, 3.107], [9.503, 1.264, 10.137], [7.457, 2.36, 9.072], [4.984, 6.401, 5.233], [6.965, 8.191, 5.789], [9.854, 6.977, 10.221], [1.578, 6.091, 2.934], [10.015, 1.218, 5.692], [4.362, 6.839, 2.613], [4.823, 3.175, 5.321], [1.204, 9.642, 6.276], [9.174, 9.287, 4.436], [4.507, 2.128, 9.924], [2.343, 3.039, 0.296], [0.913, 5.623, 0.538], [0.687, 4.985, 8.47], [3.565, 5.494, 0.47], [6.359, 0.277, 9.838], [0.213, 9.335, 10.523], [7.03, 8.056, 2.932], [2.798, 6.791, 6.418], [6.573, 10.587, 4.163]], "Sn": [[4.439, 0.31, 9.062], [0.465, 7.463, 1.191], [0.432, 2.136, 4.171], [6.206, 10.022, 2.196], [5.363, 5.36, 1.399], [2.161, 4.597, 1.692], [6.281, 2.327, 6.398], [8.141, 0.436, 8.763], [6.65, 6.671, 4.232], [3.018, 6.686, 4.299], [6.704, 5.116, 9.045], [3.695, 1.704, 1.407], [10.048, 8.505, 8.899], [8.399, 0.496, 4.762], [4.353, 4.906, 6.516], [0.81, 0.719, 7.135], [0.795, 6.447, 7.009], [0.56, 9.152, 4.414]]}}, "structure_relaxed_by_dft": {"cubic_cell_side_angstrom": 10.657, "positions_angstrom": {"Al": [[10.316, 5.216, 9.929], [8.775, 2.986, 10.229], [1.252, 3.634, 7.229], [3.564, 3.149, 4.019], [8.77, 8.483, 2.784], [3.21, 10.344, 4.026], [3.907, 8.346, 1.676], [8.016, 7.108, 6.669], [1.911, 9.987, 10.568], [6.295, 2.104, 10.617], [0.78, 2.208, 10.253]], "In": [[2.905, 8.757, 7.283], [7.959, 3.259, 2.946], [6.316, 8.19, 9.64], [5.781, 9.814, 6.153], [9.918, 0.195, 1.282], [10.196, 5.657, 4.172], [3.677, 4.114, 9.528]], "O": [[4.327, 9.661, 2.803], [2.986, 3.85, 7.583], [10.593, 9.061, 2.395], [3.827, 9.806, 5.624], [2.374, 10.466, 8.701], [1.302, 7.852, 8.388], [3.551, 10.646, 0.3], [5.377, 8.766, 0.742], [9.942, 10.386, 7.993], [7.104, 6.821, 8.115], [1.205, 0.854, 0.692], [7.484, 0.527, 6.743], [9.475, 1.249, 3.095], [8.244, 6.012, 5.245], [5.843, 3.952, 10.576], [8.612, 4.636, 9.497], [8.152, 9.81, 1.664], [6.452, 6.388, 0.038], [3.073, 4.73, 4.796], [1.427, 0.277, 3.901], [0.863, 2.27, 8.448], [6.687, 5.043, 2.913], [9.879, 3.749, 3.561], [8.122, 9.127, 9.192], [5.687, 1.291, 1.529], [0.454, 4.723, 5.996], [4.855, 9.097, 8.248], [2.332, 8.414, 0.847], [1.582, 2.277, 5.95], [6.341, 4.125, 7.215], [10.395, 3.528, 0.054], [4.725, 5.608, 8.44], [4.125, 3.713, 2.306], [9.521, 6.856, 2.512], [7.784, 2.661, 1.002], [2.43, 8.56, 3.817], [9.618, 7.347, 7.295], [7.55, 2.401, 4.818], [5.0, 1.033, 7.237], [3.689, 1.395, 3.466], [0.503, 7.243, 5.102], [1.838, 3.106, 3.096], [9.516, 1.269, 10.138], [7.47, 2.359, 9.077], [4.98, 6.399, 5.23], [6.957, 8.188, 5.786], [9.86, 6.975, 10.217], [1.574, 6.094, 2.931], [10.014, 1.22, 5.703], [4.358, 6.839, 2.612], [4.823, 3.176, 5.321], [1.208, 9.636, 6.276], [9.173, 9.287, 4.44], [4.509, 2.135, 9.911], [2.338, 3.035, 0.293], [0.908, 5.619, 0.542], [0.694, 4.985, 8.474], [3.559, 5.498, 0.469], [6.361, 0.285, 9.841], [0.214, 9.344, 10.518], [7.028, 8.063, 2.933], [2.795, 6.777, 6.418], [6.575, 10.592, 4.16]], "Sn": [[4.441, 0.315, 9.06], [0.467, 7.459, 1.195], [0.432, 2.142, 4.176], [6.206, 10.03, 2.187], [5.36, 5.358, 1.397], [2.158, 4.593, 1.69], [6.281, 2.333, 6.396], [8.147, 0.435, 8.765], [6.641, 6.674, 4.224], [3.012, 6.682, 4.295], [6.705, 5.116, 9.045], [3.68, 1.697, 1.41], [10.045, 8.504, 8.897], [8.402, 0.497, 4.769], [4.348, 4.913, 6.514], [0.82, 0.714, 7.135], [0.792, 6.443, 7.01], [0.562, 9.147, 4.415]]}}, "run_times": ["melt and quench on the learned potential PET-MAD-S 1.6 (with VASP's single points, to correct its pressure), 6 runs (99 atoms): 1,876 to 4,034 s each on 16 vCPUs (AMD EPYC, Intel Xeon).", "r²SCAN+rVV10 relaxation in VASP, 6 runs (99 atoms): 344 to 1,403 s each on 16 vCPUs (AMD EPYC).", "r²SCAN response to a field in VASP, 4 runs (99 atoms): 2,293 to 3,090 s each on 16 vCPUs (AMD EPYC).", "r²SCAN+rVV10 force constants in VASP, 4 runs (99 atoms): 1,146 to 1,672 s each on 16 vCPUs (AMD EPYC).", "r²SCAN+rVV10 elastic constants in VASP, 6 runs (99 atoms): 1,008 to 1,868 s each on 16 vCPUs (AMD EPYC).", "HSE06 levels in VASP, 4 runs (99 atoms): 242 to 303 s each on 16 vCPUs (AMD EPYC).", "r²SCAN optical spectrum in VASP, 4 runs (99 atoms): 1,478 to 4,275 s each on 16 vCPUs (AMD EPYC)."]}